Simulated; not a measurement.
{"formula": "Cs2ZnMnCl6", "space_group": "Fm-3m", "property": "band gap", "method": {"name": "HSE06, without phonons or spin–orbit coupling", "program": "dft", "known_error": "We have no test on such magnets, and in our tests on 44 magnetic insulators of 3d metals HSE06 missed the measured gap by 0.7 eV on average."}, "notes": ["Whether the gap is direct is judged in the zone of the magnetic cell, which is twice as large as the crystal's primitive cell and folds its bands.", "Excitations within a partly filled d shell can absorb light far below this gap.", "The remaining notes are on the crystal's structure and ground state.", "r²SCAN+U+rVV10 can choose the wrong magnetic order, or give one to a crystal that really has none."], "values": {"band_gap_eV": 3.41, "gap_type": "direct", "least_direct_gap_eV": 3.41, "sizes_of_the_largest_moments_within_atomic_spheres_μB": {"Mn": 4.5}}, "structure": {"cell": {"a": 10.056}, "sites": [["Cs", "8c", 0.25, 0.25, 0.25], ["Zn", "4a", 0, 0, 0], ["Mn", "4b", 0.5, 0.5, 0.5], ["Cl", "24e", 0.2466, 0, 0]], "relaxed_in": "r²SCAN+U+rVV10 (U = 1.7 eV on Mn)", "starting_structure": "a calculated one from the Alexandria database"}, "ground_state": {"method": "r²SCAN+U+rVV10", "program": "dft", "energy_above_hull_meV_per_atom": 28, "band_gap_eV": 2.64, "magnetic_order": "antiferromagnetic"}, "notes_on_the_results": {"notes": ["The remaining notes are on the crystal's structure and ground state.", "The crystal's relaxation began in space group I4/mmm with 10 atoms in the primitive cell, and ended within 0.03 Å of the higher symmetry of space group Fm-3m."]}, "run_times": {"this_property": ["HSE06 single point with band energies (20 atoms, 16 k-points, bands at 2 k-points, spin-polarised): 34 s on 16 vCPUs (Intel Xeon)."]}}